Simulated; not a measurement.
{"formula": "RhTe", "space_group": "P6_3/mmc", "property": "electron–phonon coupling and superconductivity", "method": {"name": "Harmonic phonons and their coupling to the electrons by linear response in PBEsol, with spin–orbit coupling, and then the isotropic Eliashberg equations, with an assumed μ* of 0.13, the conventional value (arXiv:cond-mat/9604124), which we take at the phonons' root mean square energy", "program": "dft", "known_error": "In our tests on 11 heavy superconductors it gave 0.4 to 3.4 times the measured transition temperatures, and typically 0.8 times."}, "notes": ["The mesh of phonons stands for a supercell 11 Å wide. The electrons' smearing of 0.4 eV, with which the phonons were calculated, can hide a weak charge-density wave. For the sums over the Fermi surface, the phonons and their coupling were interpolated onto a much denser mesh.", "Our own script gets the gap at 0 K, which is Δ and not 2Δ, from the isotropic transition by Mitrović's fit, the coherence length from that gap, and the penetration depth from λ and the plasma energy, as means over directions for a crystal without defects.", "It's in PBEsol since we don't run r²SCAN's linear response with spin–orbit coupling.", "The remaining notes are on the crystal's structure and ground state.", "A real form can lie above another if it is made at high pressure or temperature. DFT can also misrank two forms, as r²SCAN puts rutile above anatase, and hcp Co above bcc."], "caution": "Some of these results are doubtful; see the notes after them.", "values": {"electron_phonon_coupling_lambda": 0.65, "lambda_by_the_element_that_moves": {"Rh": 0.37, "Te": 0.28}, "three_lowest_branches_share_of_lambda_percent": 49, "most_strongly_coupled_share_of_the_zone_that_gives_half_of_lambda_percent": 44, "superconducting_temperature_K": 2.5, "superconducting_temperature_at_other_mu_star_K": {"0.10": 3.6, "0.16": 1.7}, "superconducting_temperature_anisotropic_K": 2.9, "superconducting_temperature_by_mcmillans_formula_K": 2.8, "superconducting_temperature_by_allen_and_dynes_formula_K": 2.8, "superconducting_gap_meV": 0.39, "gap_spread_percent": 78, "london_penetration_depth_nm": 46, "coherence_length_nm": 200, "sommerfeld_coefficient_with_phonon_enhancement_mJ_per_K2_per_mol_of_formula_units": 4.7, "states_of_both_spins_at_fermi_level_per_eV_per_atom": 0.6, "plasma_energy_eV": 5.5, "root_mean_square_fermi_speed_1e6_m_per_s": 0.62, "coupling_weighted_logarithmic_mean_phonon_energy_meV": 11, "coupling_weighted_root_mean_square_phonon_energy_meV": 13, "lambda_times_mean_square_phonon_energy_meV2": 120, "phonon_energy_below_which_half_of_lambda_lies_meV": 11, "highest_phonon_energy_meV": 29}, "structure": {"cell": {"a": 4.021, "c": 5.708}, "sites": [["Rh", "2a", 0, 0, 0], ["Te", "2c", "1/3", "2/3", 0.25]], "relaxed_in": "r²SCAN", "starting_structure": "a measured one from the Crystallography Open Database"}, "ground_state": {"method": "r²SCAN", "program": "dft", "energy_above_hull_meV_per_atom": 54, "magnetic_order": "none"}, "notes_on_the_results": {"notes": ["The values aren't for the structure given, but for the one to which it relaxes again in PBEsol without spin–orbit coupling, where its volume is 2.5% smaller.", "The anisotropic transition temperature is from equations that let the gap vary over the Fermi surface, and follow the density of states away from the Fermi level. At a quarter of that temperature, the middle 90% of the states at the Fermi level have gaps of 0.28 to 0.61 meV, a spread of 78% of their mean.", "With an eighth of the points on the mesh for the Fermi surface, λ comes out within 1%, and the transition within 0.1 K. The full mesh's density of states is within 3% of the converged one. The phonons' own mesh wasn't refined. At q = (0.5, 0, 0) and q = (0.5, 0, 0.5) in the reciprocal axes of the cell that is given, where a distortion would double the primitive cell, the phonons are merely interpolated, so an instability there could be missed.", "The remaining notes are on the crystal's structure and ground state.", "The crystal lies 54 meV per atom above another structure of this formula, one built by analogy with a form of Rh₂SnTe, in space group P2_1/c."]}, "run_times": {"this_property": ["PBEsol single point (4 atoms, 144 k-points): 4 s on 4 vCPUs (AMD EPYC).", "PBEsol relaxation, 2 runs (4 atoms): 8 s (567 k-points, 7 steps) and 15 s (3,468 k-points, 4 steps) on 4 vCPUs.", "PBEsol+SOC DFPT electron–phonon coupling with its ground state, Boltzmann resistivity and Eliashberg equations (4 atoms, 486 k-points, 18-point q-mesh, 9,216-point fine k- and q-mesh): 18 min on 60 vCPUs (Intel Xeon).", "Together these used 18 vCPU-hours."]}}